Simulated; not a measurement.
{"formula": "RbMnP2O7", "space_group": "P2_1/c", "property": "relaxed structure and formation energy", "method": {"name": "r²SCAN+U (U = 1.7 eV on Mn)", "program": "dft", "known_error": "On oxides and halides with a U in our tests, it missed measured formation enthalpies by 0.03 eV per atom and volumes by 1% on average. Its competing phases and elements may have used one too. Put on one zero, their energies agreed within 0.13 meV per atom in nine of ten, but about one magnetic run in fifty ended in another state."}, "notes": ["A learned potential took the relaxation's first steps, and DFT finished it. No distortion of lower symmetry was looked for, except any that an order of spins or orbitals brings, so the crystal may be unstable against one.", "The hull is built from a list of measured and predicted phases of these elements, in the same method. Most of those were relaxed by a learned potential and then loosely by DFT, which in a few left the potential's cell as it was.", "The energies of the metals with a U, and of O₂, F₂ and Cl₂, each have a shift that is fitted to measured formation enthalpies.", "A label such as P1 counts that element's sites, in the structure's order.", "The formation energy is relative to bcc Rb, Mn's fitted energy, black P (measured enthalpies usually start from red P or else from white P, which lies higher) and O₂'s fitted energy.", "Our list of phases has no other structure of this formula, so none was compared.", "In our tests on oxides, the gap in r²SCAN with a U missed measured ones by 0.5 eV on average, and was about as often too wide as too narrow.", "r²SCAN+U can choose the wrong magnetic order, or give one to a crystal that really has none."], "caution": "Some of these results are doubtful; see the notes after them.", "structure": {"cell": {"a": 7.395, "b": 9.727, "c": 8.714, "beta": 105.44}, "sites": [["Rb", "4e", 0.1815, 0.1874, 0.0436], ["Mn", "4e", 0.2363, 0.6008, 0.2567], ["P", "4e", 0.131, 0.5952, 0.8312], ["P", "4e", 0.4341, 0.6311, 0.69], ["O", "4e", 0.0121, 0.5029, 0.2732], ["O", "4e", 0.0868, 0.7381, 0.7544], ["O", "4e", 0.1441, 0.5922, 0.0038], ["O", "4e", 0.3259, 0.6038, 0.5218], ["O", "4e", 0.3298, 0.5497, 0.805], ["O", "4e", 0.3653, 0.0758, 0.7625], ["O", "4e", 0.4447, 0.7173, 0.2439]], "relaxed_in": "r²SCAN+U (U = 1.7 eV on Mn)", "before_relaxation": {"source": "a calculated one from the Materials Project", "space_group": "P2_1/c", "cell": {"a": 7.49, "b": 9.877, "c": 8.81, "beta": 105.39}, "sites": [["Rb", "4e", 0.1813, 0.1881, 0.0438], ["Mn", "4e", 0.2362, 0.6014, 0.2565], ["P", "4e", 0.1324, 0.5946, 0.8317], ["P", "4e", 0.4345, 0.6312, 0.6895], ["O", "4e", 0.0093, 0.5031, 0.2732], ["O", "4e", 0.0859, 0.7368, 0.7553], ["O", "4e", 0.1452, 0.5905, 0.0036], ["O", "4e", 0.3268, 0.6044, 0.5218], ["O", "4e", 0.3309, 0.5503, 0.8051], ["O", "4e", 0.3659, 0.0763, 0.7635], ["O", "4e", 0.4452, 0.7184, 0.244]]}}, "values": {"formation_energy_eV_per_atom": -2.458, "energy_above_hull_meV_per_atom": 0, "band_gap_eV": 1.52, "gap_is_direct": true, "least_direct_gap_eV": 1.52, "density_g_per_cm3": 3.46, "volume_Å3_per_atom": 13.73, "magnetic_order": "antiferromagnetic", "kind_of_order_is_decided_in_this_method": true, "net_moment_μB_per_formula_unit": 0.0, "dimensions_of_bonding": 3, "is_polar": false, "nearest_neighbours_Å": {"P–O": 1.48, "Mn–O": 1.91, "Rb–O": 2.86}, "neighbours": {"Rb": "10 O at 2.86 to 3.29 Å [1 more O at 3.73 Å]", "Mn": "6 O at 1.91 to 2.23 Å [MnO₆ octahedron, uneven bonds, angles 84 to 97°]", "P1 and P2": "4 O at 1.48 to 1.62 Å", "O1, O2 and O6": "1 P at 1.53 to 1.54 Å, 1 Mn at 1.91 to 1.96 Å (P–O–Mn 133 to 138°) and 2 Rb at 2.86 to 3.29 Å", "O3 and O4": "1 P at 1.48 to 1.49 Å, 1 Mn at 2.13 to 2.23 Å (P–O–Mn 162 to 165°) and 1 Rb at 3.05 to 3.17 Å", "O5": "2 P at 1.61 and 1.62 Å (124° apart) and 1 Rb at 3.22 Å", "O7": "1 P at 1.54 Å, 1 Mn at 1.94 Å (P–O–Mn 127°) and 1 Rb at 2.90 Å"}, "shortest_distances_of_other_pairs_Å": {"Rb–P": 3.51, "Rb–Mn": 3.85}, "lowest_mixture_of_other_formulas": [{"formula": "MnPO4", "space_group": "P2_1/c", "share_of_atoms": 0.545, "formation_energy_eV_per_atom": -2.34, "structure_is_by_analogy": true}, {"formula": "RbPO3", "space_group": "P2_1/c", "share_of_atoms": 0.455, "formation_energy_eV_per_atom": -2.535, "structure_is_from": "the Materials Project"}], "energy_above_that_mixture_meV_per_atom": -29}, "notes_on_the_results": {"notes": ["Through its 6 O, Mn shares corners with 6 P. Through its 4 O, each P shares corners with 3 Mn and 1 P (P–O–P 124°). That count leaves out Rb.", "The relaxed crystal is itself among the listed phases, one from the Materials Project, and the Materials Project or the COD lists a sample in its space group.", "Occupations of the d shells' natural orbitals, out of 1 for each spin, with U = 1.7 eV on Mn: Mn, majority 1.00 × 2, 0.99, 0.98, 0.41 and minority 0.22, 0.12, 0.07, 0.06 × 2.", "The electrons with a U may settle in several states, and this is the lowest that a search found in this cell.", "The band gap is direct, at Γ. The conduction bands are as low at the zone-boundary point k = (0, 0, 0.5), to within 0.01 eV. Here k is in the reciprocal axes of the conventional cell."]}, "run_times": {"relaxation_and_ground_state": ["The learned potential PET-OMat, first guess at the structure, which DFT may not use (44 atoms): 16 s on 4 vCPUs (AMD EPYC).", "r²SCAN+U single point, 22 runs (spin-polarised): from 15 s (44 atoms, 20 k-points, light settings) to 81 s (44 atoms, 72 k-points) on 16 vCPUs (AMD EPYC), summing to 11 min.", "r²SCAN+U search for the lowest filling of the orbitals, 2 runs (44 atoms, 6 k-points, spin-polarised, light settings): 56 s to 2.0 min each on 4 vCPUs (AMD EPYC).", "r²SCAN+U relaxation (44 atoms, 20 k-points, spin-polarised, 7 steps): 41 s on 16 vCPUs (AMD EPYC).", "r²SCAN+U single point with band energies, 3 runs (44 atoms, 72 k-points, spin-polarised): from 1.7 min (bands at 10 k-points) to 3.1 min (bands at 69 k-points) on 16 vCPUs (AMD EPYC), summing to 7.1 min.", "Together these used 5.1 vCPU-hours."]}}